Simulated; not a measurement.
{"formula": "BiInSe3", "space_group": "R3m", "property": "point defect", "of": {"defect": "interstitial H"}, "method": {"name": "DD-RSH-CAM supercell at one k-point, with the atoms held where r²SCAN+rVV10 left them after a search in PBEsol, and corrected for its size", "program": "VASP 6.6.1, with our DFT code for the band gap and the permittivities, and pydefect 0.10.1 for the correction", "known_error": "Hydrogen's levels were 0.13 eV from measured ones on average in eight semiconductors."}, "notes": ["Charges from +1 to −1 were calculated, in a supercell of 50 atoms whose images lie 10.7 Å apart. There, at one mean-value k-point, away from Γ, VASP relaxed eleven defect structures with PBEsol, and then, with r²SCAN+rVV10, the best at each charge that the defect held. A relaxation stops, often at its first step in the second functional, once it is predicted to gain under 4 meV more in the first or 8 meV in the second, and that gain is counted. One that runs out of steps may have up to 50 meV left. The size correction (after Kumagai and Oba) uses a static permittivity of 13 to 53 by axis.", "Only its likeliest places were calculated, so a lower one may have been missed. Only the nearest neighbours are listed, so longer bonds may be left out.", "A shallow level's depth isn't the hybrid's own, since the model takes its mass and permittivity from the study in r²SCAN.", "The remaining notes are on the crystal's structure and ground state.", "The ground state's two gaps alone don't show whether spin–orbit coupling has inverted the bands.", "Without spin–orbit coupling, the gap in r²SCAN+rVV10 of a compound of Pb, Bi or Po can be far wider than the real one, as it is in PbTe and Bi₂Te₃.", "With spin–orbit coupling a gap in r²SCAN+rVV10 is usually too narrow, unless the bands are inverted, so it needn't be nearer the real one than the gap without."], "structure": {"cell": {"a": 4.046, "c": 28.743}, "sites": [["Bi", "3a", 0, 0, 0], ["In", "3a", 0, 0, 0.2021], ["Se", "3a", 0, 0, 0.3886], ["Se", "3a", 0, 0, 0.5968], ["Se", "3a", 0, 0, 0.8232]], "relaxed_in": "r²SCAN+rVV10", "starting_structure": "a calculated one from the Materials Project"}, "values": {"host_band_gap_eV": 1.24, "stable_charges": [1, 0], "transition_levels": [{"charges": "+1/0", "above_valence_band_eV": 1.24, "below_conduction_band_eV": 0.0, "kind": "shallow donor"}]}, "ground_state": {"method": "r²SCAN+rVV10", "program": "our DFT code", "energy_above_hull_meV_per_atom": 4, "magnetic_order": "none"}, "notes_on_the_results": {"notes": ["VASP then ran DD-RSH-CAM on three of the defect's structures and on the perfect cell, with the atoms held. Those are the states that were stable in r²SCAN or might become so, and the hybrid hasn't tested any other charge. The valence-band top is the perfect cell's highest level, moved by r²SCAN's step from its k-point to the true top, and the gap of 1.2 eV is DD-RSH-CAM's by our DFT code. These values leave out spin–orbit coupling, which narrows the ground state's gap by 0.51 eV. DD-RSH-CAM's share of exact exchange falls from 100% at short range to 8% at long range, which is the inverse of the crystal's electronic permittivity, and is half way between at 0.4 Å.", "As the Fermi level rises through the gap, the defect's charge goes from +1 to 0. (+1/0) is shallow: no deeper state of its electron was found, and a hydrogen-like model with a calculated band mass of 0.2 free-electron masses binds it by under 0.01 eV. No negative state was found to be stable in the gap (though the crossing (+1/−1) lies only 0.26 eV inside the conduction band).", "Counting from the valence-band top, the study from r²SCAN+rVV10's energies, in HSE06's gap of 1.2 eV, has (+1/0) shallow, under 0.01 eV from the conduction-band bottom by a hydrogen-like model.", "At a charge of +1, it has 1 Se at 1.49 Å."]}, "run_times": {"this_property": ["Our DFT code, r²SCAN DFPT permittivity and Born charges with their ground state (5 atoms, 200 k-points, further k-points of its own for the field's response): 19 s on 16 vCPUs (AMD EPYC).", "Our DFT code, RPA@r²SCAN dielectric matrix at one q-point with its ground state (5 atoms, 4 k-points, 1,219 empty bands, 150 eV screening cutoff): 10 s on 16 vCPUs (AMD EPYC).", "Our DFT code, DD-RSH-CAM single point (5 atoms, 121 k-points): 33 s on 16 vCPUs (AMD EPYC).", "Our DFT code, DD-RSH-CAM's screened stand-in single point with band energies (5 atoms, 121 k-points, bands at 7 k-points): 99 s on 16 vCPUs (AMD EPYC).", "Our DFT code, r²SCAN single point, 2 runs (5 atoms): 8 s (100 k-points) and 16 s (392 k-points) on 4 vCPUs (AMD EPYC).", "Our DFT code, r²SCAN single point with band energies, 3 runs (5 atoms): from 7 s (144 k-points, bands at 4 k-points) to 13 s (100 k-points, bands at 33 k-points) on 4 vCPUs (AMD EPYC), summing to 32 s.", "Our DFT code, HSE06 single point with band energies (5 atoms, 121 k-points, bands at 7 k-points): 2.3 min on 16 vCPUs (AMD EPYC).", "Our DFT code, r²SCAN DFPT Γ-point phonons, permittivity and Born charges with their ground state (5 atoms, 200 k-points, further k-points of its own for the field's response): 36 s on 16 vCPUs (AMD EPYC).", "pydefect, finite-size charge corrections, 13 runs: 1 to 3 s each on 4 vCPUs (AMD EPYC), summing to 27 s.", "Its runs, timed or not, include those on the perfect crystal, and the semilocal search for the defect's structures."]}}